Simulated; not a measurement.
{"formula": "Hf6GeAs3P2", "space_group": "C2/m", "property": "plasma frequency and Fermi velocity", "method": {"name": "r²SCAN", "program": "The DFT code and BoltzTraP2 26.3.1", "known_error": "In our tests on 28 metals, its plasma frequencies missed the measured ones by 13% in the median and were mostly too high, most of all in the magnets Fe and FeSn, at 1.7 and 2.6 times the measured."}, "notes": ["BoltzTraP2 interpolated the bands from 5538 irreducible k-points. The sums over the Fermi surface are at 300 K, without spin–orbit coupling. The plasma frequency is Drude's, unscreened. All electrons are taken to have one mean free path λ, which isn't calculated. Correlations that make electrons heavier are left out."], "values": {"plasma_frequency_eV": 3.85, "rms_fermi_velocity_1e5_m_per_s": 5.61, "resistivity_times_mean_free_path_1e-16_ohm_m2": 20.1, "lowest_plasma_frequency_eV": 2.77, "highest_plasma_frequency_eV": 4.87, "resistivity_times_mean_free_path_along_best_axis_1e-16_ohm_m2": 13.5, "resistivity_times_mean_free_path_along_worst_axis_1e-16_ohm_m2": 32.7}, "structure": {"cell": {"a": 16.524, "b": 3.767, "c": 7.577, "beta": 103.75}, "sites": [["Hf", "4i", 0.1683, 0, 0.1014], ["Hf", "4i", 0.1735, 0, 0.5697], ["Hf", "4i", 0.4932, 0, 0.7492], ["Ge", "2a", 0, 0, 0], ["As", "2c", 0, 0, 0.5], ["As", "4i", 0.336, 0, 0.1679], ["P", "4i", 0.3331, 0, 0.6665]], "relaxed_in": "r²SCAN", "starting_structure": "a calculated one from the Alexandria database"}, "ground_state": {"method": "r²SCAN", "program": "dft", "energy_above_hull_meV_per_atom": 80, "magnetic_order": "none"}, "notes_on_the_results": {"notes": ["The plasma frequency is 4.87 eV along b, 3.63 at 8° from the normal to the ab plane and 2.77 at 8° from a, with a root mean square of 3.85. On their own k-mesh, these sums have 0.34 states per eV and atom at the Fermi level.", "The resistivity times λ is 13.5 × 10⁻¹⁶ Ω m² along b, 22.5 at 17° from the normal to the ab plane and 32.7 at 17° from a, with a harmonic mean of 20.1."]}, "run_times": {"this_property": ["r²SCAN single point with band energies, 13 runs (12 atoms, 240 k-points): from 20 s (bands at 86 k-points) to 85 s (bands at 949 k-points) on 16 vCPUs, summing to 11 min.", "BoltzTraP2, band interpolation and Boltzmann transport, 4 runs (12 atoms, 7 bands): from 5 s (86 irreducible k-points) to 25 s (1,897 irreducible k-points) on 4 vCPUs (AMD EPYC), summing to 44 s.", "BoltzTraP2, band interpolation and Boltzmann transport (12 atoms, 7 bands, 5,538 irreducible k-points): 78 s on 32 vCPUs (Intel Xeon).", "Together these used 3.6 vCPU-hours."]}}